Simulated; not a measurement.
{"formula": "RbPaN2", "space_group": "R-3m", "property": "electric field gradients and quadrupole couplings", "method": {"name": "r²SCAN", "program": "dft", "known_error": "In our tests on 74 crystals, 83 quadrupole couplings of various elements lay typically 10% from the measured ones, and within 25% four times in five, though small ones can be far off."}, "notes": ["The gradients are for atoms at rest. Vzz is the tensor's principal value of largest size. A coupling is the size of eQVzz/h, for the isotope's tabulated quadrupole moment Q (Stone, IAEA, INDC(NDS)-0833, 2021). The gradients are calculated with harder PAW data than usual, which can change the gradients at elements other than Pa by about a tenth.", "Spin–orbit coupling is left out, which can move the gradients at and beside Pa. In our tests it moved some heavy elements' by next to nothing, and Bi's in Bi₂Se₃ by over half.", "The remaining notes are on the crystal's structure and ground state.", "Few compounds of Pa have been made, so a missing competing phase is likelier than usual.", "The gap in r²SCAN is typically 20 to 30% too narrow, by our tests.", "With spin–orbit coupling a gap in r²SCAN is usually too narrow, so it needn't be nearer the real one than the gap without."], "values": {"sites": {"Rb": {"Vzz_1e21_V_per_m2": -13.4, "asymmetry": 0.0, "isotope": "87Rb", "quadrupole_coupling_size_MHz": 43.2, "highest_NQR_line_MHz": 21.6}, "Pa": {"Vzz_1e21_V_per_m2": 84.7, "asymmetry": 0.0, "Vzz_axis": "along c"}, "N": {"Vzz_1e21_V_per_m2": 2.01, "asymmetry": 0.0, "isotope": "14N", "quadrupole_coupling_size_MHz": 0.995, "highest_NQR_line_MHz": 0.746}}}, "structure": {"cell": {"a": 3.608, "c": 20.133}, "sites": [["Rb", "3a", 0, 0, 0], ["Pa", "3b", 0, 0, 0.5], ["N", "6c", 0, 0, 0.2176]], "relaxed_in": "r²SCAN", "starting_structure": "a calculated one from the Alexandria database"}, "ground_state": {"method": "r²SCAN", "program": "dft", "energy_above_hull_meV_per_atom": 0, "magnetic_order": "none"}, "run_times": {"this_property": ["r²SCAN single point with electric field gradients (4 atoms, 500 k-points, 800 eV cutoff): 20 s on 4 vCPUs (Intel Xeon)."]}}